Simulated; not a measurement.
{"series": "A molecule breaks one of a surface atom's bonds (the etchant: H₂O; the proton's relay: none; the surface: amorphous SiO₂ with 4.1 OH per nm²; the site: 1; the atom's end groups at first: F; the kind of bond: one to the solid; the earlier steps' gas: HF)", "what_changes": "the number of earlier steps on that atom", "about": "These values are gathered from the members' own records, and the series may have further members that aren't given here. A pair of members is compared in the methods that have both. The methods disagree on it if two put it in opposite orders, each by more than any stated margin, and it's otherwise too close to tell if one is within that margin. Signs are counted likewise. A percentage is null where the mean size is within the margin. Agreement between methods doesn't show that they're right.", "quantities": [{"quantity": "the barrier from the lowest earlier minimum on the surface to the saddle, in eV", "methods_and_checks": ["Plane-wave PAW DFT on slabs in the DFT code, with no zero-point terms. A learned potential proposed the structures, r²SCAN+rVV10 converged them, and any other method is a single point on those. Where 17 saddles from the same search were set against experiments, mostly for small molecules on silicon and metals, r²SCAN+rVV10's energy from the gas was off by 0.38 eV on average (70% of their mean size), and too low in 16. Against seven measured activation energies of eliminations from silanes, halodisilanes and germanes in the gas, r²SCAN+rVV10 with zero-point terms was off by 0.18 eV on average (8%), and missed our mark on the changes between like reactions (0.28 eV off, or about 100% of their mean size). On those molecules ωB97M-V (7%) and CCSD(T) (5%) met our marks. The highest step of one atom's removal didn't predict the measured activation energies of eight whole etches of Si and SiO₂, and missed our mark. Three of those, all by halogens or their atoms, had a stage for which no path to a stable product was found, and the other five were off by 0.8 eV on average (about 80%). RPBE has no dispersion term, so can put a state that dispersion binds, as it does a large adsorbed molecule, far too high. The methods' agreement is therefore also counted without it. A value “on a cluster” is a hybrid's on the slab, corrected to the named method on a cluster that is cut from it, and so isn't independent of that hybrid's."], "members": [{"member": "0, (*O)₃SiF, bond to *O (a back bond)", "note": "Its own record lists a doubt. It counts from a form of the surface 0.13 eV below the prepared one.", "r²SCAN+rVV10": 1.32, "CCSD(T) on a cluster": 1.48, "HSE06-D3(BJ)": 1.28, "rev-vdW-DF2": 1.2, "RPBE": 1.15, "ωB97M-V": 1.37}, {"member": "1, (*O)₂SiF₂, bond to *O (a back bond)", "note": "Its own record lists a doubt.", "r²SCAN+rVV10": 1.23, "CCSD(T) on a cluster": 1.43, "HSE06-D3(BJ)": 1.32, "rev-vdW-DF2": 1.21, "RPBE": 1.44, "ωB97M-V": 1.33}, {"member": "2, (*O)SiF₃, bond to *O (a back bond)", "note": "Its own record lists a doubt.", "r²SCAN+rVV10": 1.14, "CCSD(T) on a cluster": 1.27, "HSE06-D3(BJ)": 1.16, "rev-vdW-DF2": 1.05, "RPBE": 1.16, "ωB97M-V": 1.24}], "agreement": {"margin": 0.03, "all methods but CCSD(T) on a cluster and RPBE": {"on_each_member's_sign": {"agree": 3, "disagree": 0}, "on_each_pair's_order": {"agree": 2, "disagree": 1}}, "all methods": {"on_each_member's_sign": {"agree": 3, "disagree": 0}, "on_each_pair's_order": {"agree": 1, "disagree": 1, "too_close_to_tell": 1}}, "HSE06-D3(BJ) against r²SCAN+rVV10": {"on_each_member's_sign": {"agree": 3, "disagree": 0}, "on_each_pair's_order": {"agree": 2, "disagree": 1}, "mean_difference": 0.0233, "mean_absolute_difference_as_percent_of_the_mean_size": 4.1, "mean_absolute_difference_in_changes_between_members_as_percent_of_their_mean_size": 72.2}, "rev-vdW-DF2 against r²SCAN+rVV10": {"on_each_member's_sign": {"agree": 3, "disagree": 0}, "on_each_pair's_order": {"agree": 2, "disagree": 0, "too_close_to_tell": 1}, "mean_difference": -0.0767, "mean_absolute_difference_as_percent_of_the_mean_size": 6.2, "mean_absolute_difference_in_changes_between_members_as_percent_of_their_mean_size": 55.6}, "ωB97M-V against r²SCAN+rVV10": {"on_each_member's_sign": {"agree": 3, "disagree": 0}, "on_each_pair's_order": {"agree": 3, "disagree": 0}, "mean_difference": 0.0833, "mean_absolute_difference_as_percent_of_the_mean_size": 6.8, "mean_absolute_difference_in_changes_between_members_as_percent_of_their_mean_size": 27.8}, "CCSD(T) on a cluster against r²SCAN+rVV10": {"on_each_member's_sign": {"agree": 3, "disagree": 0}, "on_each_pair's_order": {"agree": 3, "disagree": 0}, "mean_difference": 0.163, "mean_absolute_difference_as_percent_of_the_mean_size": 13.3, "mean_absolute_difference_in_changes_between_members_as_percent_of_their_mean_size": 38.9}, "RPBE against r²SCAN+rVV10": {"on_each_member's_sign": {"agree": 3, "disagree": 0}, "on_each_pair's_order": {"agree": 1, "disagree": 1, "too_close_to_tell": 1}, "mean_difference": 0.02, "mean_absolute_difference_as_percent_of_the_mean_size": 10.8, "mean_absolute_difference_in_changes_between_members_as_percent_of_their_mean_size": 211.1}}}, {"quantity": "the largest rise on the whole way from the reactants to the products, any desorption included, in eV", "methods_and_checks": ["Plane-wave PAW DFT on slabs in the DFT code, with no zero-point terms. A learned potential proposed the structures, r²SCAN+rVV10 converged them, and any other method is a single point on those. Where 17 saddles from the same search were set against experiments, mostly for small molecules on silicon and metals, r²SCAN+rVV10's energy from the gas was off by 0.38 eV on average (70% of their mean size), and too low in 16. Against seven measured activation energies of eliminations from silanes, halodisilanes and germanes in the gas, r²SCAN+rVV10 with zero-point terms was off by 0.18 eV on average (8%), and missed our mark on the changes between like reactions (0.28 eV off, or about 100% of their mean size). On those molecules ωB97M-V (7%) and CCSD(T) (5%) met our marks. The highest step of one atom's removal didn't predict the measured activation energies of eight whole etches of Si and SiO₂, and missed our mark. Three of those, all by halogens or their atoms, had a stage for which no path to a stable product was found, and the other five were off by 0.8 eV on average (about 80%). RPBE has no dispersion term, so can put a state that dispersion binds, as it does a large adsorbed molecule, far too high. The methods' agreement is therefore also counted without it. A value “on a cluster” is a hybrid's on the slab, corrected to the named method on a cluster that is cut from it, and so isn't independent of that hybrid's."], "members": [{"member": "0, (*O)₃SiF, bond to *O (a back bond)", "note": "Its own record lists a doubt. It counts from a form of the surface 0.13 eV below the prepared one.", "r²SCAN+rVV10": 1.32, "CCSD(T) on a cluster": 1.48, "HSE06-D3(BJ)": 1.28, "rev-vdW-DF2": 1.2, "RPBE": 1.15, "ωB97M-V": 1.37}, {"member": "1, (*O)₂SiF₂, bond to *O (a back bond)", "note": "Its own record lists a doubt.", "r²SCAN+rVV10": 1.23, "CCSD(T) on a cluster": 1.43, "HSE06-D3(BJ)": 1.32, "rev-vdW-DF2": 1.21, "RPBE": 1.44, "ωB97M-V": 1.33}, {"member": "2, (*O)SiF₃, bond to *O (a back bond)", "note": "Its own record lists a doubt.", "r²SCAN+rVV10": 1.14, "CCSD(T) on a cluster": 1.27, "HSE06-D3(BJ)": 1.16, "rev-vdW-DF2": 1.05, "RPBE": 1.16, "ωB97M-V": 1.24}], "agreement": {"margin": 0.03, "all methods but CCSD(T) on a cluster and RPBE": {"on_each_member's_sign": {"agree": 3, "disagree": 0}, "on_each_pair's_order": {"agree": 2, "disagree": 1}}, "all methods": {"on_each_member's_sign": {"agree": 3, "disagree": 0}, "on_each_pair's_order": {"agree": 1, "disagree": 1, "too_close_to_tell": 1}}, "HSE06-D3(BJ) against r²SCAN+rVV10": {"on_each_member's_sign": {"agree": 3, "disagree": 0}, "on_each_pair's_order": {"agree": 2, "disagree": 1}, "mean_difference": 0.0233, "mean_absolute_difference_as_percent_of_the_mean_size": 4.1, "mean_absolute_difference_in_changes_between_members_as_percent_of_their_mean_size": 72.2}, "rev-vdW-DF2 against r²SCAN+rVV10": {"on_each_member's_sign": {"agree": 3, "disagree": 0}, "on_each_pair's_order": {"agree": 2, "disagree": 0, "too_close_to_tell": 1}, "mean_difference": -0.0767, "mean_absolute_difference_as_percent_of_the_mean_size": 6.2, "mean_absolute_difference_in_changes_between_members_as_percent_of_their_mean_size": 55.6}, "ωB97M-V against r²SCAN+rVV10": {"on_each_member's_sign": {"agree": 3, "disagree": 0}, "on_each_pair's_order": {"agree": 3, "disagree": 0}, "mean_difference": 0.0833, "mean_absolute_difference_as_percent_of_the_mean_size": 6.8, "mean_absolute_difference_in_changes_between_members_as_percent_of_their_mean_size": 27.8}, "CCSD(T) on a cluster against r²SCAN+rVV10": {"on_each_member's_sign": {"agree": 3, "disagree": 0}, "on_each_pair's_order": {"agree": 3, "disagree": 0}, "mean_difference": 0.163, "mean_absolute_difference_as_percent_of_the_mean_size": 13.3, "mean_absolute_difference_in_changes_between_members_as_percent_of_their_mean_size": 38.9}, "RPBE against r²SCAN+rVV10": {"on_each_member's_sign": {"agree": 3, "disagree": 0}, "on_each_pair's_order": {"agree": 1, "disagree": 1, "too_close_to_tell": 1}, "mean_difference": 0.02, "mean_absolute_difference_as_percent_of_the_mean_size": 10.8, "mean_absolute_difference_in_changes_between_members_as_percent_of_their_mean_size": 211.1}}}, {"quantity": "the saddle's energy from the gas, in eV", "methods_and_checks": ["Plane-wave PAW DFT on slabs in the DFT code, with no zero-point terms. A learned potential proposed the structures, r²SCAN+rVV10 converged them, and any other method is a single point on those. Where 17 saddles from the same search were set against experiments, mostly for small molecules on silicon and metals, r²SCAN+rVV10's energy from the gas was off by 0.38 eV on average (70% of their mean size), and too low in 16. Against seven measured activation energies of eliminations from silanes, halodisilanes and germanes in the gas, r²SCAN+rVV10 with zero-point terms was off by 0.18 eV on average (8%), and missed our mark on the changes between like reactions (0.28 eV off, or about 100% of their mean size). On those molecules ωB97M-V (7%) and CCSD(T) (5%) met our marks. The highest step of one atom's removal didn't predict the measured activation energies of eight whole etches of Si and SiO₂, and missed our mark. Three of those, all by halogens or their atoms, had a stage for which no path to a stable product was found, and the other five were off by 0.8 eV on average (about 80%). RPBE has no dispersion term, so can put a state that dispersion binds, as it does a large adsorbed molecule, far too high. The methods' agreement is therefore also counted without it. A value “on a cluster” is a hybrid's on the slab, corrected to the named method on a cluster that is cut from it, and so isn't independent of that hybrid's."], "members": [{"member": "0, (*O)₃SiF, bond to *O (a back bond)", "note": "Its own record lists a doubt. It counts from a form of the surface 0.13 eV below the prepared one. ", "r²SCAN+rVV10": 0.62, "CCSD(T) on a cluster": 0.87, "HSE06-D3(BJ)": 0.63, "rev-vdW-DF2": 0.56, "RPBE": 0.87, "ωB97M-V": 0.74}, {"member": "1, (*O)₂SiF₂, bond to *O (a back bond)", "note": "Its own record lists a doubt.", "r²SCAN+rVV10": 0.51, "CCSD(T) on a cluster": 0.77, "HSE06-D3(BJ)": 0.62, "rev-vdW-DF2": 0.54, "RPBE": 1.11, "ωB97M-V": 0.65}, {"member": "2, (*O)SiF₃, bond to *O (a back bond)", "note": "Its own record lists a doubt.", "r²SCAN+rVV10": 0.56, "CCSD(T) on a cluster": 0.88, "HSE06-D3(BJ)": 0.66, "rev-vdW-DF2": 0.57, "RPBE": 1.14, "ωB97M-V": 0.75}], "agreement": {"margin": 0.03, "all methods but CCSD(T) on a cluster and RPBE": {"on_each_member's_sign": {"agree": 3, "disagree": 0}, "on_each_pair's_order": {"agree": 0, "disagree": 0, "too_close_to_tell": 3}}, "all methods": {"on_each_member's_sign": {"agree": 3, "disagree": 0}, "on_each_pair's_order": {"agree": 0, "disagree": 2, "too_close_to_tell": 1}}, "HSE06-D3(BJ) against r²SCAN+rVV10": {"on_each_member's_sign": {"agree": 3, "disagree": 0}, "on_each_pair's_order": {"agree": 1, "disagree": 0, "too_close_to_tell": 2}, "mean_difference": 0.0733, "mean_absolute_difference_as_percent_of_the_mean_size": 13.0, "mean_absolute_difference_in_changes_between_members_as_percent_of_their_mean_size": 90.9}, "rev-vdW-DF2 against r²SCAN+rVV10": {"on_each_member's_sign": {"agree": 3, "disagree": 0}, "on_each_pair's_order": {"agree": 0, "disagree": 0, "too_close_to_tell": 3}, "mean_difference": -0.00667, "mean_absolute_difference_as_percent_of_the_mean_size": 5.9, "mean_absolute_difference_in_changes_between_members_as_percent_of_their_mean_size": 81.8}, "ωB97M-V against r²SCAN+rVV10": {"on_each_member's_sign": {"agree": 3, "disagree": 0}, "on_each_pair's_order": {"agree": 2, "disagree": 0, "too_close_to_tell": 1}, "mean_difference": 0.15, "mean_absolute_difference_as_percent_of_the_mean_size": 26.6, "mean_absolute_difference_in_changes_between_members_as_percent_of_their_mean_size": 63.6}, "CCSD(T) on a cluster against r²SCAN+rVV10": {"on_each_member's_sign": {"agree": 3, "disagree": 0}, "on_each_pair's_order": {"agree": 2, "disagree": 0, "too_close_to_tell": 1}, "mean_difference": 0.277, "mean_absolute_difference_as_percent_of_the_mean_size": 49.1, "mean_absolute_difference_in_changes_between_members_as_percent_of_their_mean_size": 63.6}, "RPBE against r²SCAN+rVV10": {"on_each_member's_sign": {"agree": 3, "disagree": 0}, "on_each_pair's_order": {"agree": 0, "disagree": 2, "too_close_to_tell": 1}, "mean_difference": 0.477, "mean_absolute_difference_as_percent_of_the_mean_size": 84.6, "mean_absolute_difference_in_changes_between_members_as_percent_of_their_mean_size": 318.2}}}, {"quantity": "the adsorption energy, in eV", "methods_and_checks": ["Plane-wave PAW DFT on slabs in the DFT code, with no zero-point terms. A learned potential proposed the structures, r²SCAN+rVV10 converged them, and any other method is a single point on those. Where 17 saddles from the same search were set against experiments, mostly for small molecules on silicon and metals, r²SCAN+rVV10's energy from the gas was off by 0.38 eV on average (70% of their mean size), and too low in 16. Against seven measured activation energies of eliminations from silanes, halodisilanes and germanes in the gas, r²SCAN+rVV10 with zero-point terms was off by 0.18 eV on average (8%), and missed our mark on the changes between like reactions (0.28 eV off, or about 100% of their mean size). On those molecules ωB97M-V (7%) and CCSD(T) (5%) met our marks. The highest step of one atom's removal didn't predict the measured activation energies of eight whole etches of Si and SiO₂, and missed our mark. Three of those, all by halogens or their atoms, had a stage for which no path to a stable product was found, and the other five were off by 0.8 eV on average (about 80%). RPBE has no dispersion term, so can put a state that dispersion binds, as it does a large adsorbed molecule, far too high. The methods' agreement is therefore also counted without it. A value “on a cluster” is a hybrid's on the slab, corrected to the named method on a cluster that is cut from it, and so isn't independent of that hybrid's."], "members": [{"member": "0, (*O)₃SiF, bond to *O (a back bond)", "note": "Its own record lists a doubt. It counts from a form of the surface 0.13 eV below the prepared one. ", "r²SCAN+rVV10": -0.7, "CCSD(T) on a cluster": -0.61, "HSE06-D3(BJ)": -0.65, "rev-vdW-DF2": -0.64, "RPBE": -0.28, "ωB97M-V": -0.63}, {"member": "1, (*O)₂SiF₂, bond to *O (a back bond)", "note": "Its own record lists a doubt.", "CCSD(T) on a cluster": -0.67, "HSE06-D3(BJ)": -0.7, "rev-vdW-DF2": -0.67, "RPBE": -0.33, "ωB97M-V": -0.67}, {"member": "2, (*O)SiF₃, bond to *O (a back bond)", "note": "Its own record lists a doubt.", "CCSD(T) on a cluster": -0.4, "HSE06-D3(BJ)": -0.5, "rev-vdW-DF2": -0.48, "RPBE": -0.02, "ωB97M-V": -0.49}]}, {"quantity": "the reaction energy, in eV", "methods_and_checks": ["Plane-wave PAW DFT on slabs in the DFT code, with no zero-point terms. A learned potential proposed the structures, r²SCAN+rVV10 converged them, and any other method is a single point on those. Where 17 saddles from the same search were set against experiments, mostly for small molecules on silicon and metals, r²SCAN+rVV10's energy from the gas was off by 0.38 eV on average (70% of their mean size), and too low in 16. Against seven measured activation energies of eliminations from silanes, halodisilanes and germanes in the gas, r²SCAN+rVV10 with zero-point terms was off by 0.18 eV on average (8%), and missed our mark on the changes between like reactions (0.28 eV off, or about 100% of their mean size). On those molecules ωB97M-V (7%) and CCSD(T) (5%) met our marks. The highest step of one atom's removal didn't predict the measured activation energies of eight whole etches of Si and SiO₂, and missed our mark. Three of those, all by halogens or their atoms, had a stage for which no path to a stable product was found, and the other five were off by 0.8 eV on average (about 80%). RPBE has no dispersion term, so can put a state that dispersion binds, as it does a large adsorbed molecule, far too high. The methods' agreement is therefore also counted without it. A value “on a cluster” is a hybrid's on the slab, corrected to the named method on a cluster that is cut from it, and so isn't independent of that hybrid's."], "members": [{"member": "0, (*O)₃SiF, bond to *O (a back bond)", "note": "Its own record lists a doubt. It's to the lowest product found. The path's own is -1.38 eV in r²SCAN+rVV10, from a higher form of the surface. This value counts from a form of the surface 0.24 eV below the prepared one in r²SCAN+rVV10. ", "r²SCAN+rVV10": -1.32, "CCSD(T) on a cluster": -1.21, "HSE06-D3(BJ)": -1.32, "rev-vdW-DF2": -1.28, "RPBE": -1.1, "ωB97M-V": -1.25}, {"member": "1, (*O)₂SiF₂, bond to *O (a back bond)", "note": "Its own record lists a doubt. It's to the lowest product found, which is at another bond or site than the path. The path's own is -0.20 eV in r²SCAN+rVV10.", "r²SCAN+rVV10": -0.51, "CCSD(T) on a cluster": -0.4, "HSE06-D3(BJ)": -0.46, "rev-vdW-DF2": -0.46, "RPBE": -0.13, "ωB97M-V": -0.44}, {"member": "2, (*O)SiF₃, bond to *O (a back bond)", "note": "Its own record lists a doubt. It's to the lowest product found. The path's own is +0.36 eV in r²SCAN+rVV10.", "r²SCAN+rVV10": 0.15, "CCSD(T) on a cluster": 0.2, "HSE06-D3(BJ)": 0.17, "rev-vdW-DF2": 0.08, "RPBE": -0.11, "ωB97M-V": 0.17}], "agreement": {"margin": 0.03, "all methods but CCSD(T) on a cluster and RPBE": {"on_each_member's_sign": {"agree": 3, "disagree": 0}, "on_each_pair's_order": {"agree": 3, "disagree": 0}}, "all methods": {"on_each_member's_sign": {"agree": 2, "disagree": 1}, "on_each_pair's_order": {"agree": 2, "disagree": 0, "too_close_to_tell": 1}}, "HSE06-D3(BJ) against r²SCAN+rVV10": {"on_each_member's_sign": {"agree": 3, "disagree": 0}, "on_each_pair's_order": {"agree": 3, "disagree": 0}, "mean_difference": 0.0233, "mean_absolute_difference_as_percent_of_the_mean_size": 3.5, "mean_absolute_difference_in_changes_between_members_as_percent_of_their_mean_size": 3.4}, "rev-vdW-DF2 against r²SCAN+rVV10": {"on_each_member's_sign": {"agree": 3, "disagree": 0}, "on_each_pair's_order": {"agree": 3, "disagree": 0}, "mean_difference": 0.00667, "mean_absolute_difference_as_percent_of_the_mean_size": 8.1, "mean_absolute_difference_in_changes_between_members_as_percent_of_their_mean_size": 8.2}, "ωB97M-V against r²SCAN+rVV10": {"on_each_member's_sign": {"agree": 3, "disagree": 0}, "on_each_pair's_order": {"agree": 3, "disagree": 0}, "mean_difference": 0.0533, "mean_absolute_difference_as_percent_of_the_mean_size": 8.1, "mean_absolute_difference_in_changes_between_members_as_percent_of_their_mean_size": 3.4}, "CCSD(T) on a cluster against r²SCAN+rVV10": {"on_each_member's_sign": {"agree": 3, "disagree": 0}, "on_each_pair's_order": {"agree": 3, "disagree": 0}, "mean_difference": 0.09, "mean_absolute_difference_as_percent_of_the_mean_size": 13.6, "mean_absolute_difference_in_changes_between_members_as_percent_of_their_mean_size": 4.1}, "RPBE against r²SCAN+rVV10": {"on_each_member's_sign": {"agree": 2, "disagree": 1}, "on_each_pair's_order": {"agree": 2, "disagree": 0, "too_close_to_tell": 1}, "mean_difference": 0.113, "mean_absolute_difference_as_percent_of_the_mean_size": 43.4, "mean_absolute_difference_in_changes_between_members_as_percent_of_their_mean_size": 43.5}}}]}